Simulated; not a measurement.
{"property": "binding energies and charge levels of a defect pair", "host": "wurtzite GaN", "formula": "GaN", "space_group": "P6_3mc", "defect": "Be on a site of Ga next to Zn on a site of Ga", "symbol": "Be_Ga–Zn_Ga", "method": "The defects' values and the gaps are calculated by DFT, and not measured. The main ones are the hybrid HSE06's, with r²SCAN's beside them where those were obtained. The program is the DFT code, a plane-wave PAW code, at 420 eV, with one mean-value k-point in each supercell. In every functional the cell is held at r²SCAN's lattice, and the host's sites and the distances between them are r²SCAN's. At each charge r²SCAN relaxed many starts in the small cell (sites, bonds made or broken, spins and random moves), and the best of those in the main cell. HSE06 then relaxed the best few at the charges that might be stable, with further starts where a carrier might settle on one atom. Charged cells have Kumagai and Oba's correction (Phys. Rev. B 89, 195205), by our own code, with the static permittivity. Band edges are the perfect crystal's in the same functional, a hybrid's from a coarse mesh plus r²SCAN's change to a fine one, and they aren't shifted to the measured gap. As a check of the size, r²SCAN's lowest structures were relaxed again in the large cell. There is no spin–orbit coupling, dispersion term or vibrational energy. Each run's spin is collinear and fixed. Open shells with no net spin were tried only on dangling bonds in a covalent crystal, or where some moments had turned over by themselves. Holes on separate anions were mostly tried only with parallel spins, so their net spin is undecided.", "known_error": "Against 60 measured levels of pairs, most of them in Si and none a deep one in an oxide, this method's HSE06 missed by 0.09 eV on average and by at most 0.42, so close levels or spins may be in the wrong order, and 14 of the 60 came out metastable or at or beyond a band's edge. Against 18 measured binding energies HSE06 missed by 0.21 eV on average and by at most 0.74, nearly always binding too strongly. Other functionals' values weren't checked against measurements. Levels in wide-gap oxides and nitrides are probably less sure, since they move with the share of exact exchange. The large cell moved about 95% of r²SCAN's levels and bindings by 0.09 eV or less, though it tends to move a layered host's further. Searching 61 defects again, with three times the random moves, found a lower state in HSE06 for 5 of them, by 0.2 to 0.5 eV, and at 7 of 183 stable charges.", "definitions": "The two parts are nearest neighbours of their kinds of site, and an interstitial lies beside its partner or on an atom beside it. A binding energy is the separate parts' energy less the pair's, so it's positive where they attract. At a fixed charge the parts share it in the cheapest way that their counted states allow, which may leave a hole (h⁺) or an electron (e⁻) to the crystal. At a given Fermi level each has its own stable charge, and electrons come and go at that level. A neutral defect is the lowest of its neutral state and its charged ones with their carriers given to the crystal, at the band's edge or self-trapped. Each charge has the lowest sites, shape and spin that were found for it, so a level may join states on unlike sites. Levels are thermodynamic. Stable charges, structures and unlabelled values are HSE06's. A level at or just beyond an edge is of a localised state, and may lie inside the real gap, above all where HSE06's is too narrow. Another functional's values are for the same charges, from its own valence band, and may lie outside its own gap. They're left out where no such state was obtained in it, or its lowest isn't counted. A state isn't counted if a carrier has over 30% of its weight spread on the far half of the atoms, so shallow, hydrogen-like levels are missing, and such a donor or acceptor shows as charged across the gap. Nor is one in which the host breaks down at an extreme charge, by joining its anions with more holes than the parts bring or by further atoms leaving their sites, though most that have a milder charge's shape do count, as do most pairs with v_O at +2. Such states weren't searched in full. A state's energy is its cell's less the perfect cell's, with its electrons exchanged at the valence band's top and no reservoir for its atoms. Its nearest atoms are in Å from its middle. An atom's moment is the spin in its share of the cell, which can be a neighbour's dangling bond's. A small v is a vacancy.", "notes_with_values_in_HSE06_unless_they_name_another_method": ["Some of these results are doubtful; see the notes after them."], "band_gap_eV": {"HSE06": 3.2, "r2SCAN": 2.35}, "binding_energies": {"at_fixed_charge": [{"reaction": "Be_Ga(0) + Zn_Ga(0) + h⁺ → Be_Ga–Zn_Ga(+1)", "binding_eV": {"HSE06": 0.86}}, {"reaction": "Be_Ga(0) + Zn_Ga(-1) → Be_Ga–Zn_Ga(-1)", "binding_eV": {"HSE06": 0.19, "r2SCAN": 0.33}}, {"reaction": "Be_Ga(-1) + Zn_Ga(-1) → Be_Ga–Zn_Ga(-2)", "binding_eV": {"HSE06": -0.45, "r2SCAN": -0.44, "r2SCAN_in_the_large_cell": -0.45}}], "by_fermi_level_in_HSE06": [{"fermi_level": "the valence band's top", "reaction": "Be_Ga(0) + Zn_Ga(0) → Be_Ga–Zn_Ga(+1) + e⁻", "doubt": "Undecided, since in HSE06 it would move by +0.6 eV with the rearranged states that aren't counted.", "binding_eV": {"HSE06": 0.86}}, {"fermi_level": "mid-gap", "reaction": "Be_Ga(-1) + Zn_Ga(-1) → Be_Ga–Zn_Ga(-2)", "binding_eV": {"HSE06": -0.45}}, {"fermi_level": "the conduction band's bottom", "reaction": "Be_Ga(-1) + Zn_Ga(-1) → Be_Ga–Zn_Ga(-2)", "binding_eV": {"HSE06": -0.45}}], "between_neutral_defects_in_HSE06": {"binding_eV": {"HSE06": 0.26}, "with_their_carriers_in_the_crystal": []}, "further_apart_in_r2SCAN": {"charge": -2, "about": "Some pairings beyond nearest neighbours, on the nearest pair's kinds of site, each relaxed once at its spin, with no search. A negative energy means that it's bound more strongly.", "pairings": [{"sites_apart_Å": 4.5, "energy_above_the_nearest_pair_eV": {"r2SCAN": -0.14}}, {"sites_apart_Å": 4.5, "energy_above_the_nearest_pair_eV": {"r2SCAN": -0.12}}]}}, "stable_charges_in_HSE06": [1, -1, -2], "charge_transition_levels": [{"transition": "(+1/-1)", "above_valence_band_eV": {"HSE06": 0.5}, "below_conduction_band_in_HSE06_eV": 2.7}, {"transition": "(-1/-2)", "above_valence_band_eV": {"HSE06": 1.05, "r2SCAN": 0.69, "r2SCAN_in_the_large_cell": 0.68}, "below_conduction_band_in_HSE06_eV": 2.15}], "levels_of_metastable_charges_between": [{"transition": "(+1/0)", "above_valence_band_eV": {"HSE06": 0.6}, "below_conduction_band_in_HSE06_eV": 2.6}, {"transition": "(0/-1)", "above_valence_band_eV": {"HSE06": 0.4}, "below_conduction_band_in_HSE06_eV": 2.79}], "parts_alone": {"Be_Ga": {"stable_charges_in_HSE06": [0, -1], "charge_transition_levels": [{"transition": "(0/-1)", "above_valence_band_eV": {"HSE06": 0.41, "r2SCAN": -0.09}, "below_conduction_band_in_HSE06_eV": 2.79}]}, "Zn_Ga": {"stable_charges_in_HSE06": [0, -1], "charge_transition_levels": [{"transition": "(0/-1)", "above_valence_band_eV": {"HSE06": 0.34, "r2SCAN": 0.2, "r2SCAN_in_the_large_cell": 0.19}, "below_conduction_band_in_HSE06_eV": 2.86}]}}, "states": [{"method": "HSE06", "charge": 1, "stable_for_fermi_levels_eV": [0.0, 0.5], "net_spin_μB": 1, "structure": "One Be lies 0.34 Å from a 4-fold site of Ga, with 4 N at 1.66 to 1.93 Å. One Zn lies 0.33 Å from a 4-fold site of Ga, with 3 N at 1.94 to 1.95 Å. Those two atoms are 3.41 Å apart. Of the host's other atoms, these have drawn together: N–N from 3.18 to 1.38 Å. Of the host's other atoms, these have drawn apart: N–Ga from 1.95 to 3.23 Å. Its largest moments, in μB, are 0.41 on N and 0.37 on N.", "energy_eV": {"HSE06": 4158.967}, "of_which_Kumagai_Oba_correction_eV": 0.067, "nearest_atoms": ["Be -1.70 0.06 0.04", "Zn 1.70 -0.06 -0.04", "N -1.73 1.52 -0.73", "N -1.74 -0.18 1.69", "N -1.07 -1.39 -0.95", "N -2.45 -1.41 -0.97", "N 1.43 1.70 -0.81", "N 3.09 -1.18 -0.81", "N 1.43 -0.23 1.88"], "next_state_found": {"method": "HSE06", "higher_by_eV": {"HSE06": 0.19}, "net_spin_μB": 1, "structure": "One N lies between the sites, with 1 N at 1.39 Å, 2 Ga at 2.02 Å and 1 Zn at 2.05 Å. One Zn lies 0.38 Å from a 4-fold site of Ga, with 4 N at 1.89 to 2.11 Å. One Be lies 0.49 Å from a 4-fold site of Ga, with 3 N at 1.70 Å. A 4-fold site of N is empty, 1.04 Å from the N, 2.14 Å from the Zn and 2.43 Å from the Be. Of the host's other atoms, these have drawn apart: N–Ga from 1.95 to 3.28 Å. Its largest moments, in μB, are 0.41 on N and 0.39 on N."}}, {"method": "HSE06", "charge": 0, "stable_for_fermi_levels_eV": null, "net_spin_μB": 0, "structure": "One Be lies on a 4-fold site of Ga, with 4 N at 1.70 to 1.75 Å. One Zn lies on a 4-fold site of Ga, with 3 N at 1.94 to 1.95 Å. Those two atoms are 3.38 Å apart. Of the host's other atoms, these have drawn together: N–N from 3.18 to 1.59 Å. Of the host's other atoms, these have drawn apart: N–Ga from 1.95 to 2.97 Å.", "energy_eV": {"HSE06": 4159.569}, "of_which_Kumagai_Oba_correction_eV": 0}, {"method": "HSE06", "charge": -1, "stable_for_fermi_levels_eV": [0.5, 1.05], "net_spin_μB": 1, "structure": "One Be lies on a 4-fold site of Ga, with 4 N at 1.80 to 1.83 Å. One Zn lies on a 4-fold site of Ga, with 4 N at 1.97 to 2.30 Å. Those two atoms are 3.31 Å apart. Its largest moments, in μB, are 0.69 on N.", "energy_eV": {"HSE06": 4159.971}, "of_which_Kumagai_Oba_correction_eV": 0.268, "nearest_atoms": ["Be -0.84 -1.43 -0.01", "Zn 0.84 1.43 0.01", "N 0.63 -2.24 -0.64", "N -0.86 -1.38 1.80", "N -1.00 0.24 -0.69", "N -2.35 -2.23 -0.65", "N 2.37 0.42 -0.71", "N 0.72 1.38 1.98", "N 0.71 3.28 -0.71"], "next_state_found": {"method": "HSE06", "higher_by_eV": {"HSE06": 0.04}, "net_spin_μB": 1, "structure": "One Be lies on a 4-fold site of Ga, with 4 N at 1.80 to 1.83 Å. One Zn lies on a 4-fold site of Ga, with 4 N at 1.97 to 2.27 Å. Those two atoms are 3.31 Å apart. Its largest moments, in μB, are 0.69 on N."}}, {"method": "HSE06", "charge": -2, "stable_for_fermi_levels_eV": [1.05, 3.2], "net_spin_μB": 0, "structure": "One Be lies on a 4-fold site of Ga, with 4 N at 1.75 to 1.86 Å. One Zn lies on a 4-fold site of Ga, with 4 N at 2.01 to 2.06 Å. Those two atoms are 3.10 Å apart.", "energy_eV": {"HSE06": 4161.023}, "of_which_Kumagai_Oba_correction_eV": 0.869, "nearest_atoms": ["Be 0.77 1.35 -0.01", "Zn -0.77 -1.35 0.01", "N -0.68 0.57 -0.61", "N 0.80 3.09 -0.59", "N 2.29 0.48 -0.60", "N 0.79 1.35 1.85", "N 0.86 -2.37 -0.66", "N -0.80 -1.41 2.04", "N -2.44 -2.35 -0.65"]}], "search": {"charges_tried": [-4, -3, -2, -1, 0, 1, 2, 3, 4], "r2SCAN_relaxations_in_the_small_cell": 355, "r2SCAN_relaxations_in_the_main_cell": 33, "HSE06_relaxations": 31}, "host_crystal": {"lattice": "relaxed in r²SCAN", "primitive_cell_Å": ["3.1830 0.0000 0.0000", "-1.5915 2.7566 0.0000", "0.0000 0.0000 5.1833"], "atoms_Å": ["Ga 0.0000 1.8377 0.0001", "Ga 1.5915 0.9189 2.5917", "N 0.0000 1.8377 1.9530", "N 1.5915 0.9189 4.5447"], "static_permittivity_in_r2SCAN_xx_yy_zz": [9.6, 9.6, 10.6], "supercells": {"small": {"atoms": 72, "nearest_image_Å": 9.9}, "main": {"atoms": 156, "nearest_image_Å": 12.6, "matrix": [[3, -1, 1], [-2, -3, 2], [1, -2, -2]], "k_point": [0.23, 0.27, 0.25]}, "large": {"atoms": 312, "nearest_image_Å": 16.4}}}, "notes_on_the_results": {"notes_with_values_in_HSE06_unless_they_name_another_method": ["Be_Ga–Zn_Ga(+1) has more bonds between the host's anions than at -2, so its further holes may be held by the rearranged host as much as by the defect.", "Be_Ga–Zn_Ga(+3) has a state in which atoms of the host have joined or left their sites to take the further holes, which isn't counted. It would lie under the less positive charges for a Fermi level below 0.29 eV.", "Be_Ga–Zn_Ga(+4) has a state in which atoms of the host have joined or left their sites to take the further holes, which isn't counted. It would lie under the less positive charges for a Fermi level below 0.05 eV."]}, "run_times": ["search of many r²SCAN relaxations, four at a time, in the small cell, 13 runs (72 atoms): 333 to 1,446 s each on 16 vCPUs (AMD EPYC, Intel Xeon).", "r²SCAN relaxation, in the main cell, 38 runs: 49 to 276 s each on 8 vCPUs (AMD EPYC, Intel Xeon).", "HSE06 band edges, in the primitive cell (4 atoms): 11 s on 32 vCPUs (AMD EPYC).", "r²SCAN band edges, in the primitive cell, 2 runs (4 atoms): 6 to 9 s each on 32 vCPUs (AMD EPYC).", "HSE06 relaxation, in the main cell, 32 runs: 6 to 29 s each on one H100.", "r²SCAN relaxation, in the large cell: 58 s on 32 vCPUs (AMD EPYC).", "r²SCAN relaxation, in the large cell, 3 runs: 6 to 10 s each on one H100."]}